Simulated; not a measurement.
{"formula": "Zr(PO4)F", "space_group": "C2/c", "property": "dielectric response", "method": {"name": "r²SCAN perturbation theory, at 0 K", "program": "dft", "known_error": "In our tests against measurements, in r²SCAN, electronic permittivities under 5, in transition metals' compounds, were typically 10% off (4 crystals), and static ones under 20 were 4% off (85, mostly measured at room temperature)."}, "notes": ["The indices and the reflectance, at normal incidence, hold well below the gap and above the vibrations, and the polarisability is by Clausius and Mossotti's relation. A single permittivity is a mean over directions, and the single index and the reflectance follow from the mean electronic permittivity. The principal indices are listed lowest first, and the birefringence is their spread.", "Tensors have x along a and y in the plane of a and b, and a Born tensor is that of the atom at its site's listed position, with a row for each direction of the field. An element's sites are numbered in the structure's order.", "The listed frequencies are harmonic, at Γ and transverse, with each degenerate set given once. Stability away from Γ wasn't calculated.", "The remaining notes are on the crystal's structure and ground state.", "The gap in r²SCAN is typically 20 to 30% too narrow, by our tests."], "structure": {"cell": {"a": 7.717, "b": 7.373, "c": 7.715, "beta": 117.81}, "sites": [["Zr", "4c", 0.25, 0.25, 0], ["P", "4e", 0, 0.1303, 0.25], ["O", "8f", 0.0978, 0.2494, 0.1585], ["O", "8f", 0.1553, 0.0084, 0.408], ["F", "4e", 0, 0.6632, 0.25]], "relaxed_in": "r²SCAN", "starting_structure": "a guess, made by putting other elements into another crystal's structure, and relaxing or resizing it with learned potentials"}, "values": {"static_permittivity": 9.59, "electronic_permittivity": 2.94, "ionic_permittivity": 6.65, "refractive_index": 1.71, "principal_refractive_indices": [1.659, 1.706, 1.774], "birefringence": 0.114, "reflectance_below_the_gap": 0.069, "electronic_polarisability_Å3_per_formula_unit": 9.09, "static_permittivity_tensor": [[10.6, 0, 0.1], [0, 7.87, 0], [0.1, 0, 10.3]], "electronic_permittivity_tensor": [[3.03, 0, -0.18], [0, 2.91, 0], [-0.18, 0, 2.87]], "born_charges_e": [{"site": "Zr", "mean": 5.32, "tensor": [[5.66, 0.67, -0.33], [1.45, 4.97, -0.08], [-0.29, 1.09, 5.33]]}, {"site": "P", "mean": 4.5, "tensor": [[4.75, 0, -0.48], [0, 4.48, 0], [-0.55, 0, 4.26]]}, {"site": "O1", "mean": -2.16, "tensor": [[-3.15, -0.64, 1.26], [-0.99, -1.53, 0.55], [1.28, 0.32, -1.81]]}, {"site": "O2", "mean": -2.06, "tensor": [[-1.45, 0.75, -0.4], [0.64, -2.84, 0.91], [-0.41, 1.24, -1.9]]}, {"site": "F", "mean": -1.37, "tensor": [[-1.22, 0, -0.91], [0, -0.71, 0], [-0.91, 0, -2.17]]}], "infrared_active_frequencies_cm-1": [89, 143, 148, 165, 195, 219, 220, 260, 334, 335, 348, 399, 408, 428, 556, 613, 613, 976, 998, 1023, 1044], "permittivity_that_each_adds": [0.52, 0.02, 0.47, 0.03, 0.0, 0.54, 0.54, 0.88, 0.44, 1.48, 0.03, 0.01, 0.49, 0.3, 0.0, 0.0, 0.0, 0.22, 0.3, 0.36, 0.0], "other_optical_frequencies_cm-1": [90, 125, 142, 172, 255, 266, 283, 376, 397, 436, 509, 556, 603, 631, 1013, 1015, 1070, 1152], "highest_polar_longitudinal_frequency_cm-1": 1211}, "ground_state": {"method": "r²SCAN", "program": "dft", "energy_above_hull_meV_per_atom": 7, "magnetic_order": "none"}, "notes_on_the_results": {"notes": ["Of the 6.65 that the ions add to the mean permittivity, 1.48 comes from the vibration at 335 cm⁻¹ (kinetic energy 75% O and 24% Zr), 0.88 from that at 260 cm⁻¹ (53% O and 47% Zr) and 0.54 from that at 219 cm⁻¹ (79% Zr and 20% O). The lowest vibration that adds 0.1 or more is at 89 cm⁻¹ (66% Zr and 23% O), and adds 0.52. The polar vibrations' mean frequency, weighted by what each adds and taken over inverse squares, is 212 cm⁻¹.", "The lowest optical vibration's kinetic energy is 66% Zr and 23% O, and the highest one's 64% O and 35% P.", "The structure's symmetry forbids piezoelectricity."]}, "run_times": {"this_property": ["r²SCAN DFPT Γ-point phonons, permittivity and Born charges with their ground state (14 atoms, 45 k-points, further k-points of its own for the field's response): 35 s on 16 vCPUs (Intel Xeon)."]}}